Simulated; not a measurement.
{"fragment": "N2H4", "formula": "H4N2", "face": "Ru(0001)", "about": "Part of a network of reactions for the thermal atomic layer deposition of Ru on itself. The slab was cut from the crystal at rev-vdW-DF2's lattice (a = 2.711, c = 4.276 Å), and is 6.4 Å thick, with its lowest 50% of atoms held. In rev-vdW-DF2's tests of this slab with Cl, CO and an adatom, a finer k-mesh than the energies' moved an energy of adsorption by up to 0.01 eV (0.5%), a wider cell (where the site was the same) by 0.01 eV (0.6%), and more held layers by 0.07 eV (3.3%), where the percentages are of those energies' mean size.", "method": "Plane-wave PAW DFT. rev-vdW-DF2 made the structures and vibrations, from starts that learned potentials proposed, and r²SCAN+rVV10, optB88-vdW and RPBE are single points on those structures. optB88-vdW is close kin to rev-vdW-DF2, so their agreement shows little, and RPBE has no dispersion, so it binds large fragments too weakly. A star marks what is adsorbed. Each fragment is alone in its cell on a clean face, where a film that grows is crowded and rough. Energies are electronic, with no zero-point energy unless they say so. The slab is Ru64, with its lowest 32 atoms held, in a cell of 1.02 nm² by 22.5 Å, with a dipole correction. Its k-mesh is 2×2 shifted for structures and 3×3 shifted for energies, which are extrapolated from a Gaussian smearing of 0.2 eV. Each energy had a search for lower electronic states. rev-vdW-DF2's also tested for a magnet, and the other methods have spin only where it found one. Free molecules and solids were relaxed in rev-vdW-DF2 too, in cells and meshes of their own, and each method has one cutoff for them and the slab. Atoms count as bonded within 1.22 times the sum of their covalent radii plus 0.1 Å, and hollows of different stacking aren't told apart. Wavenumbers are with the slab held still, so by the reduced mass the stretch of a bond to one of its atoms is too low, by up to about half where that atom is much the lighter.", "search": "The learned potential PET-MAD relaxed 40 starts, which were made by docking it at random sites. It then tried 16 changes to the lowest. Another learned potential relaxed 96 more starts. DFT relaxed 3 of the proposed structures.", "known_errors": ["Against 9 binding energies of H, O and small molecules on Ru, Rh and Ir, derived from measurements, the mean absolute error was 0.33 eV (29% of the mean size) in rev-vdW-DF2, 0.49 (43%) in r²SCAN+rVV10, 0.33 (29%) in optB88-vdW and 0.29 (25%) in RPBE. In rev-vdW-DF2, all of them were too strong. RPBE's error is mostly that of NH₃ and two alkanes, which it binds too weakly or not at all. In rev-vdW-DF2, 7 differences between them of over 0.2 eV (0.61 on average) were 25% off, and 100% had the right sign. So rev-vdW-DF2 missed our pass mark (0.2 eV and 25%, with differences under 50% off and 85% right in sign). Trends between faces are barely tested. No measured case had a halogen, a precursor or a large ligand, or was on Mo or a compound.", "A random 75 early fragments were searched again, about three times as hard and from another seed. In rev-vdW-DF2 that found a state over 0.1 eV lower (3% of a mean formation energy) in 6 of them, by at most 0.8 eV. The larger ones among them had had about 50 to 65 starts on PET-MAD, where later ones have 112."], "adsorption_energy_eV": {"reaction": "N2H4(g) → N2H4*", "rev-vdW-DF2": -1.74, "r²SCAN+rVV10": -1.91, "optB88-vdW": -1.68, "RPBE": -0.78, "range": "1.13 eV, 74% of their mean size (0.23 eV without RPBE)", "signs": "agree"}, "formation_energy_eV": {"reaction": "2 NH3(g) → N2H4* + H2(g)", "rev-vdW-DF2": 0.16, "r²SCAN+rVV10": 0.14, "optB88-vdW": 0.21, "RPBE": 1.23, "range": "1.09 eV, 251% of their mean size (0.07 eV without RPBE)", "signs": "agree"}, "desorption": {"about": "Whole, by detailed balance with an ideal gas, assuming that every collision sticks with no barrier, on 15 sites a nm². It may react sooner. The adsorbate's atoms vibrate harmonically on a rigid slab, with imaginary modes and those under 50 cm⁻¹ raised to that, which understates the entropy of what is loosely bound.", "°C": [200, 300, 400], "rev-vdW-DF2_zero_point_change_on_adsorbing_eV": 0.07, "free_energy_of_adsorption_at_10_Pa_eV": {"rev-vdW-DF2": [-0.45, -0.19, 0.06], "r²SCAN+rVV10": [-0.63, -0.37, -0.12], "optB88-vdW": [-0.39, -0.13, 0.12], "RPBE": [0.5, 0.76, 1.01]}, "log10_rate_constant_per_s": {"rev-vdW-DF2": [-0.6, 2.4, 4.5], "r²SCAN+rVV10": [-2.5, 0.9, 3.2], "optB88-vdW": [0.0, 2.9, 5.0], "RPBE": [9.5, 10.8, 11.7], "range": [12.0, 9.9, 8.5], "range_without_RPBE": [2.5, 2.0, 1.8]}}, "in_rev-vdW-DF2": {"bonded": "N to 1 Ru (×2)", "bonds_to_the_slab_Å": {"N1–Ru(s)": [2.19], "N4–Ru(s)": [2.19]}, "own_bonds_Å": {"N1–H2": 1.03, "N1–H3": 1.03, "N1–N4": 1.48, "N4–H5": 1.03, "N4–H6": 1.03}, "bader_charge_e": 0.18, "bader_charges_e": {"N1": -0.69, "H2": 0.39, "H3": 0.39, "N4": -0.69, "H5": 0.39, "H6": 0.39}, "work_function_eV": {"clean": 5.3, "with_it": 3.94}, "d_band_centre_of_the_bonded_atoms_when_clean_eV": -1.46, "largest_move_of_a_slab_atom_Å": 0.07, "wavenumbers_cm-1": "101 120 173 322 415 471 491 836 1043 1060 1109 1328 1526 1537 3261 3272 3359 3365", "poses_and_their_eV_above_it_on_the_structures_mesh": [["N to 1 Ru (×2)", 0.0], ["N to 1 Ru", 0.3]], "structure_Å": "N1 0.00 0.00 2.15; H2 0.82 -0.03 2.77; H3 -0.71 -0.66 2.47; N4 -0.59 1.35 2.15; H5 -1.41 1.38 2.77; H6 0.12 2.02 2.48; Ru(s) 0.37 -0.48 0.04; Ru(s) -0.98 1.84 0.04"}, "run_times": ["a search for a fragment's poses with the learned potential PET-MAD (70 atoms): 143 s on 16 vCPUs (AMD EPYC).", "relaxations with a learned potential, and not DFT (70 atoms): 6 s on one shared H100.", "rev-vdW-DF2 relaxation of a slab, 4 runs (64 to 70 atoms): 29 to 131 s each on 16 vCPUs (AMD EPYC).", "rev-vdW-DF2 single point on a slab, with a search for lower electronic states, 3 runs (64 to 70 atoms): 16 to 310 s each on 16 vCPUs (AMD EPYC).", "r²SCAN+rVV10 single point on a slab, with a search for lower electronic states, 2 runs (64 to 70 atoms): 130 to 160 s each on 16 vCPUs (AMD EPYC).", "optB88-vdW single point on a slab, with a search for lower electronic states, 2 runs (64 to 70 atoms): 32 to 50 s each on 16 vCPUs (AMD EPYC).", "RPBE single point on a slab, with a search for lower electronic states, 2 runs (64 to 70 atoms): 24 to 49 s each on 16 vCPUs (AMD EPYC).", "rev-vdW-DF2 force constants of an adsorbate by finite differences in the DFT code (70 atoms): 493 s on 16 vCPUs (AMD EPYC)."]}